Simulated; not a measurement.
{"formula": "Ti7SiN8", "space_group": "Fm-3m", "property": "dilute substitutional solute", "of": {"solute": "Y"}, "method": {"name": "r²SCAN supercell, relaxed in a fixed cell and corrected for its strain", "program": "dft", "known_error": "In pure non-magnetic metals, plain r²SCAN missed 22 measured heats of solution by 0.13 eV on average and up to 0.5, 32 changes of volume by 0.6 Å³ and up to 3.8, with transition metals' the worst, and 18 bindings with a vacancy by 0.07 eV and up to 0.2, and all three heats at saturation were 0.3 to 0.7 eV too high; no compound was checked."}, "notes": ["One atom of Y took the place of one of Si or Ti or N in a supercell of 96 atoms that repeats every 10.3 Å, and the atoms were relaxed in the fixed cell. Each of five unlike sites was calculated.", "No site between the atoms was calculated. Each relaxation kept its starting symmetry, so a lower form with less would have been missed. Zero-point motion and the entropy of vibrations are left out.", "An element's sites are numbered in the order in which the structure lists them."], "caution": "Some of these results are doubtful; see the notes after them.", "values": {"replaces": "Si", "heat_of_solution_from_its_element_eV": -3.19, "chemical_potential_of_the_replaced_atom_for_that_heat_from_its_element_eV": 0.0, "heat_of_solution_at_saturation_eV": -1.2, "change_of_volume_Å3_per_solute_atom": 12.3}, "structure": {"cell": {"a": 8.403}, "sites": [["Ti", "4a", 0, 0, 0], ["Ti", "24d", 0, 0.25, 0.25], ["Si", "4b", 0.5, 0.5, 0.5], ["N", "8c", 0.25, 0.25, 0.25], ["N", "24e", 0.2688, 0, 0]], "relaxed_in": "r²SCAN", "starting_structure": "an ordered model of a disordered alloy, made by putting other elements into a structure from the Materials Project or the Crystallography Open Database and relaxing it with the learned potential PET-OMat"}, "ground_state": {"method": "r²SCAN", "program": "dft", "energy_above_hull_meV_per_atom": 175, "magnetic_order": "none"}, "notes_on_the_results": {"notes": ["Its heat of solution on Si is −3.19 eV, counted from hcp Y (space group P6_3/mmc, ferromagnetic in r²SCAN, unlike the real metal; the moments lower it by about 40 meV per atom), so dissolving it gives off heat. That is for the growth of the host that favours the solute most, with a chemical potential, counted from the element at 0 K, of 0.00 eV for Si, in equilibrium with solid Si₃N₄ from the Materials Project and solid TiN from the Materials Project. It would be −1.74 eV on Ti1, 0.21 eV on Ti2, 7.97 eV on N2 and 12.35 eV on N1, in the growth that favours each. At saturation the heat on Si is −1.20 eV, with chemical potentials, counted from the elements at 0 K, of −1.99 eV for Y and 0.00 eV for Si, in equilibrium with elemental Si, solid TiN from the Materials Project and solid Y₃Si₆N₁₁ from the Materials Project. With little or no cost even then, it may dissolve far beyond the dilute limit, or form a compound that isn't listed. The host lies 175 meV per atom above its competing phases, which set the chemical potentials. Its own atoms' are on average that much higher, and one element's may be several times that, which would shift the heats.", "Relaxing moves the nearest atoms: 6 N by 0.32 Å outwards on average. By the cell's stress and the host's bulk modulus, each atom of Y would swell the crystal by 12.3 Å³, or 133% of a mean atom's volume. For the fixed cell's strain, 0.10 eV has been taken off its energy there. For so large a misfit, larger cells changed the heats by up to 0.2 eV in our tests. No moment was put on the solute."]}, "run_times": {"this_property": ["Choice of a supercell: 2 s on 16 vCPUs (AMD EPYC).", "r²SCAN single point, 3 runs (16 atoms, 1,152 k-points): 61 to 81 s each on 4 vCPUs (AMD EPYC), summing to 3.4 min.", "r²SCAN single point, 10 runs (96 atoms): from 60 s (3×3×3 k-mesh, spin-polarised) to 6.4 min (192 k-points) on 16 vCPUs (AMD EPYC), summing to 30 min.", "r²SCAN relaxation in a fixed cell, 10 runs (96 atoms, 3×3×3 k-mesh): from 42 s (4 steps) to 4.8 min (17 steps) on 16 vCPUs (AMD EPYC), summing to 18 min.", "Together these used 13 vCPU-hours.", "Its runs, timed or not, include those on the perfect crystal, but not any shared ones behind its elements' energies and its competing phases."]}}